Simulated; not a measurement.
{"formula": "Ti8ZnC4", "space_group": "C2/m", "property": "electric field gradients and quadrupole couplings", "method": {"name": "r²SCAN", "program": "dft", "known_error": "In our tests on 74 crystals, 83 quadrupole couplings of various elements lay typically 10% from the measured ones, and within 25% four times in five, though small ones can be far off."}, "notes": ["The gradients are for atoms at rest. Vzz is the tensor's principal value of largest size. A coupling is the size of eQVzz/h, for the isotope's tabulated quadrupole moment Q (Stone, IAEA, INDC(NDS)-0833, 2021). A site's number counts its element's sites in the structure's order.", "The remaining notes are on the crystal's structure and ground state.", "The crystal's structure is within 0.1 Å of space group I4/m."], "caution": "Some of these results are doubtful; see the notes after them.", "values": {"sites": {"Ti1": {"Vzz_1e21_V_per_m2": 8.12, "asymmetry": 0.79, "isotope": "49Ti", "quadrupole_coupling_size_MHz": 48.5, "highest_NQR_line_MHz": 9.69}, "Ti2": {"Vzz_1e21_V_per_m2": 2.4, "asymmetry": 0.56, "isotope": "49Ti", "quadrupole_coupling_size_MHz": 14.3, "highest_NQR_line_MHz": 2.97}, "Ti3": {"Vzz_1e21_V_per_m2": 2.38, "asymmetry": 0.56, "isotope": "49Ti", "quadrupole_coupling_size_MHz": 14.2, "highest_NQR_line_MHz": 2.95}, "Ti4": {"Vzz_1e21_V_per_m2": 8.0, "asymmetry": 0.81, "isotope": "49Ti", "quadrupole_coupling_size_MHz": 47.8, "highest_NQR_line_MHz": 9.53}, "Zn": {"Vzz_1e21_V_per_m2": 1.3, "asymmetry": 0.07, "Vzz_axis": "along b (towards a neighbouring Zn)", "isotope": "67Zn", "quadrupole_coupling_size_MHz": 3.84, "highest_NQR_line_MHz": 1.15}, "C1": {"Vzz_1e21_V_per_m2": 0.48, "asymmetry": 0.01}, "C2": {"Vzz_1e21_V_per_m2": 0.48, "asymmetry": 0.02}}}, "structure": {"cell": {"a": 14.93, "b": 3.112, "c": 10.547, "beta": 134.88}, "sites": [["Ti", "4i", 0.0428, 0, 0.7016], ["Ti", "4i", 0.3126, 0, 0.9597], ["Ti", "4i", 0.3521, 0, 0.6655], ["Ti", "4i", 0.3427, 0, 0.3855], ["Zn", "2a", 0, 0, 0], ["C", "4i", 0.154, 0, 0.4763], ["C", "4i", 0.3228, 0, 0.1685]], "relaxed_in": "r²SCAN", "starting_structure": "a calculated one from the Alexandria database"}, "ground_state": {"method": "r²SCAN", "program": "dft", "energy_above_hull_meV_per_atom": 44, "magnetic_order": "none"}, "notes_on_the_results": {"notes": ["At Ti1, Ti2, Ti3, Ti4, C1 and C2, a coarser mesh of k-points may change the gradient by up to a quarter, or by 0.04 × 10²¹ V/m² where it is small.", "Where the asymmetry is near 1, Vzz's sign and axis say little."]}, "run_times": {"this_property": ["r²SCAN single point with electric field gradients, 2 runs (13 atoms): 17 s (576 k-points) and 24 s (1,080 k-points) on 16 vCPUs (AMD EPYC)."]}}